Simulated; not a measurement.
{"formula": "BaAg4In2", "space_group": "I4/mcm", "property": "Bader charges", "method": {"name": "r²SCAN, with Bader's analysis of the density", "program": "our DFT code", "known_error": "In our tests on over 100 crystals, our DFT code's and VASP's mean charges of an element differed by 0.01 e in the median, and by about 0.3 e at most, in perchlorates, where our DFT code's match a calculation with all the electrons."}, "notes": ["A Bader charge is not an oxidation state: in a salt it's usually smaller, and in an alloy it also counts how the atoms share the space.", "Our own script averages the atoms' charges, and gives any maximum of the density on a bond between two like atoms of a non-metal or metalloid to those atoms.", "Electrons between the atoms, as in an electride, count as an atom's unless the density has a maximum there."], "values": {"mean_charges_e": {"Ba": 1.26, "Ag": -0.38, "In": 0.13}, "mean_basin_volumes_Å3": {"Ba": 29.0, "Ag": 21.9, "In": 24.6}}, "structure": {"cell": {"a": 8.817, "c": 8.528}, "sites": [["Ba", "4a", 0, 0, 0.25], ["Ag", "16l", 0.1429, 0.6429, 0.1644], ["In", "8h", 0.3456, 0.8456, 0]], "relaxed_in": "r²SCAN", "starting_structure": "a calculated one from the Alexandria database"}, "ground_state": {"method": "r²SCAN", "program": "our DFT code", "energy_above_hull_meV_per_atom": 31, "magnetic_order": "none"}, "run_times": {"this_property": ["Our DFT code, r²SCAN single point with Bader charges (14 atoms, 256 k-points): 56 s on 4 vCPUs (Intel Xeon)."]}}